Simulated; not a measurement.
{"formula": "YSi2", "space_group": "P6/mmm", "property": "relaxed structure and ground state", "method": {"name": "r²SCAN", "program": "dft", "in_general": "The crystal is relaxed with density functional theory in a plane-wave PAW code, using r²SCAN, a meta-GGA functional, with spin. DFT starts from a learned potential's guess (PET-MAD or PET-OMat) where that lies near the starting structure, and from the starting structure too where the guess goes far. A few collinear magnetic orders are tried wherever a moment survives, and the relaxation keeps the starting symmetry unless such an order lowers it. All this is at 0 K, for perfectly ordered crystals, without zero-point energy, spin–orbit coupling, a Hubbard U or long-range dispersion forces.", "caveats": ["The real crystal lacks some of its Si. This is the ideal structure, with none missing."]}, "values": {"volume_Å3_per_atom": 19.1, "density_g_per_cm3": 4.2, "formation_energy_eV_per_atom": -0.548, "cohesive_energy_eV_per_atom": 5.03, "band_gap_eV": 0.0, "magnetic_order": "none"}, "structure": {"cell": {"a": 4.066, "c": 4.002}, "sites": [["Y", "1a", 0, 0, 0], ["Si", "2d", "1/3", "2/3", 0.5]], "relaxed_in": "r²SCAN", "starting_structure": "a calculated one from the Materials Project", "before_relaxation": {"space_group": "P6/mmm", "cell": {"a": 4.075, "c": 3.99}, "sites": [["Y", "1a", 0, 0, 0], ["Si", "2d", "1/3", "2/3", 0.5]]}}, "notes_on_the_results": {"notes": ["Relaxed YSi₂: space group P6/mmm, 3 atoms in the primitive cell, 19.10 Å³ per atom, 4.20 g/cm³", "Neighbours: Y has 12 Si at 3.08 Å. Si has 3 Si at 2.35 Å and 6 Y at 3.08 Å.", "Formation energy: −0.548 eV per atom, from hcp Y (space group P6_3/mmc, ferromagnetic in r²SCAN, unlike the real metal; the moments lower it by about 40 meV per atom) and Si (space group Fd-3m).", "Cohesive energy: 5.03 eV per atom, from free atoms. The elements' own are Y 4.12, Si 4.67. The calculated values leave out spin–orbit coupling, which lowers the cohesive energy of this crystal by 0.02 eV per atom, to 5.01. That estimate has only the changes in the elements' own cohesive energies.", "Magnetism: no moments. No lower state came from starting with parallel or opposed spins.", "Band gap (r²SCAN): none, so it is a metal. The density of states at the Fermi level, averaged over about 0.1 eV, is 0.61 per eV per atom."]}, "run_times": {"this_calculation": ["r²SCAN single point, 11 runs: from 3 s (3 atoms, 9×9×9 k-mesh, spin-polarised, light settings) to 8 s (6 atoms, 450 k-points, spin-polarised, light settings) on 4 vCPUs, summing to 47 s.", "r²SCAN relaxation, 2 runs (3 atoms): 5 s (810 k-points, 4 steps) and 15 s (4,352 k-points, 5 steps) on 4 vCPUs (Intel Xeon 6975P-C).", "r²SCAN single point with band energies (3 atoms, 10×10×10 k-mesh, bands at 278 k-points): 10 s on 4 vCPUs (Intel Xeon Platinum 8375C).", "Together these used 5.1 vCPU-minutes."]}}